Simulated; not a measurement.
{"formula": "MoO3", "space_group": "P6_3", "property": "dielectric response", "method": {"name": "r²SCAN perturbation theory, at 0 K", "program": "dft", "known_error": "In our tests against measurements, in r²SCAN, electronic permittivities over 5, in transition metals' compounds, were typically 16% too high (12 crystals), and static ones under 20 in those compounds were 13% off (10, mostly measured at room temperature)."}, "notes": ["The indices and the reflectance, at normal incidence, hold well below the gap and above the vibrations, and the polarisability is by Clausius and Mossotti's relation. A single permittivity is a mean over directions, and the single index and the reflectance follow from the mean electronic permittivity. The principal indices are listed lowest first, and the birefringence is their spread.", "Tensors have x along a and y in the plane of a and b, and a Born tensor is that of the atom at its site's listed position, with a row for each direction of the field.", "The listed frequencies are harmonic, at Γ and transverse, with each degenerate set given once. Stability away from Γ wasn't calculated.", "The static permittivity is for a cell that keeps its shape, so it leaves out any part from a piezoelectric strain.", "The remaining notes are on the crystal's structure and ground state.", "The gap in r²SCAN is typically 20 to 30% too narrow, by our tests."], "caution": "Some of these results are doubtful; see the notes after them.", "values": {"static_permittivity": 15.6, "electronic_permittivity": 5.64, "ionic_permittivity": 9.99, "refractive_index": 2.37, "principal_refractive_indices": [2.304, 2.409, 2.409], "birefringence": 0.106, "reflectance_below_the_gap": 0.166, "electronic_polarisability_Å3_per_formula_unit": 7.08, "static_permittivity_tensor": [[16.9, 0, 0], [0, 16.9, 0], [0, 0, 13.2]], "electronic_permittivity_tensor": [[5.8, 0, 0], [0, 5.8, 0], [0, 0, 5.31]], "born_charges_e": [{"site": "Mo", "mean": 6.89, "tensor": [[7.34, -0.24, 0], [0.24, 7.34, 0], [0, 0, 5.97]]}, {"site": "O", "mean": -2.3, "tensor": [[-2.84, -1.47, -1.61], [-1.63, -2.06, -0.94], [-1.32, -0.83, -1.99]]}], "infrared_active_frequencies_cm-1": [292, 292, 336, 402, 714, 801], "permittivity_that_each_adds": [1.63, 4.7, 0.47, 0.26, 2.41, 0.52], "other_optical_frequencies_cm-1": [155, 213, 218, 376, 389, 448, 779, 986], "highest_polar_longitudinal_frequency_cm-1": 939}, "measured": ["Measured on MoO3 (Pnma): electronic permittivity 5.7.", "Measured on MoO3 (orthorhombic alpha, Pnma): highest zone-centre phonon 996 cm⁻¹ (300 K, micro-Raman).", "Measured on MoO3 (α, orthorhombic, Pnma): highest zone-centre phonon 995 cm⁻¹ (powder, Raman-active modes only, Raman scattering).", "Measured on MoO3 (Pnma): refractive index 2.3.", "Measured on MoO3 (Pnma): static permittivity 17 (at 1 kHz).", "Measured on MoO3 (phase not stated): static permittivity 12 (77 K, at 10 kHz).", "Measured on MoO3 (Pnma): static permittivity 18 (298 K, at 1-40 kHz)."], "structure": {"cell": {"a": 4.937, "c": 4.629}, "sites": [["Mo", "2b", "1/3", "2/3", 0], ["O", "6c", 0.0007, 0.3733, 0.8224]], "relaxed_in": "r²SCAN", "starting_structure": "a calculated one from the Alexandria database"}, "ground_state": {"method": "r²SCAN", "program": "dft", "energy_above_hull_meV_per_atom": 52, "magnetic_order": "none"}, "notes_on_the_results": {"notes": ["The k-mesh may be coarse for the vibrations. It wasn't refined further, since a small error in their forces would change the static permittivity by under 4%.", "Of the 9.99 that the ions add to the mean permittivity, 4.70 comes from the vibration at 292 cm⁻¹ (kinetic energy 80% O and 20% Mo), 2.41 from that at 714 cm⁻¹ (88% O and 12% Mo) and 1.63 from that at 292 cm⁻¹ (89% O and 11% Mo). The polar vibrations' mean frequency, weighted by what each adds and taken over inverse squares, is 342 cm⁻¹.", "The lowest optical vibration's kinetic energy is 52% Mo and 48% O, and the highest one's 96% O.", "The remaining notes are on the crystal's structure and ground state.", "The crystal lies 52 meV per atom above another structure of this formula, one from the Materials Project in space group P2_1/c.", "Another structure of this formula, a measured one (COD 9014987) in space group Pnma, lies 24 meV per atom below the crystal."]}, "run_times": {"this_property": ["r²SCAN DFPT Γ-point phonons, permittivity and Born charges with their ground state (8 atoms, 6×6×6 k-mesh, further k-points of its own for the field's response): 16 s on 16 vCPUs (AMD EPYC)."]}}